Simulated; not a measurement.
{"formula": "Ba4CdRu3O12", "space_group": "C2/m", "property": "refractive index and optical absorption", "method": {"name": "r²SCAN by independent particles, moved to HSE06's gap, without excitons, local fields, phonons or spin–orbit coupling", "program": "dft", "known_error": "We have no test on magnets, and in our tests on 54 other crystals with direct gaps over 1.2 eV, it missed the refractive index measured below the gap by 3% on average."}, "notes": ["The onsets share the error of HSE06's gap. In our one test on a magnet of a 4d or 5d metal HSE06's gap was about 2 eV wider than the measured one, and in 44 magnetic insulators of 3d metals it missed by 0.7 eV on average.", "Coordinates of k are in the reciprocal axes of the conventional cell.", "The remaining notes are on the crystal's structure and ground state.", "r²SCAN can choose the wrong magnetic order, or give one to a crystal that really has none."], "caution": "Some of these results are doubtful; see the notes after them.", "structure": {"cell": {"a": 10.226, "b": 5.876, "c": 10.41, "beta": 111.33}, "sites": [["Ba", "4i", 0.1295, 0, 0.3852], ["Ba", "4i", 0.2809, 0, 0.86], ["Cd", "2a", 0, 0, 0], ["Ru", "2d", 0, 0.5, 0.5], ["Ru", "4i", 0.4236, 0, 0.236], ["O", "4i", 0.2359, 0, 0.1111], ["O", "4i", 0.3782, 0, 0.6103], ["O", "8j", 0.0183, 0.2624, 0.8534], ["O", "8j", 0.1169, 0.2695, 0.6324]], "relaxed_in": "r²SCAN", "starting_structure": "a guess, made by putting other elements into another crystal's structure, and relaxing or resizing it with learned potentials"}, "values": {"refractive_index_at_long_wavelengths": 2.41, "electronic_permittivity": 5.87, "refractive_index_at_589_nm": 2.88, "refractive_index_at_589_nm_by_polarisation": {"along b": 2.45, "at 3° from a": 2.45, "nearly perpendicular to the ab plane": 3.72}, "birefringence_at_long_wavelengths": 0.424, "birefringence_at_589_nm": 1.273, "abbe_number": null, "onset_of_direct_absorption_at_1_per_μm_eV": 1.8, "onset_above_band_gap_eV": 0.06, "onset_of_direct_absorption_at_10_per_μm_eV": 2.33, "direct_absorption_at_589_nm_per_μm": 4.6, "efficiency_of_an_ideal_solar_cell_0.5_μm_thick_by_direct_absorption_percent": 24.4}, "ground_state": {"method": "r²SCAN", "program": "dft", "energy_above_hull_meV_per_atom": 10, "magnetic_order": "ferrimagnetic", "kind_of_order_is_decided_in_this_method": false}, "notes_on_the_results": {"notes": ["Every transition is moved up by 1.10 eV, which makes the least direct gap 1.78 eV, as in HSE06. The band gap in HSE06 is 1.75 eV, and without phonons nothing is absorbed between the two.", "The transition across r²SCAN's least direct gap, at the zone-boundary point k = (0.5, 0.5, 0), is forbidden or nearly so: its Kane energy 2|p|²/m is under 0.01 eV. No transition at that point up to 3.0 eV higher has a mean Kane energy of 1 eV.", "The polarisations' onsets lie close together: their spread, from where one reaches 1 per μm to where all do, is 0.02 eV.", "Up to 9 eV, the mean ε₂, smoothed by 0.1 eV, has 5 peaks, of which the lowest in energy and the most prominent are 3.9 at 2.4 eV, 5.1 at 2.8 eV, 3.4 at 4.6 eV and 6.9 at 6.5 eV.", "Light of 589 nm lies above the direct gap, so the index there is the real part of a complex one, which we haven't tested and which can change fast with the wavelength. The mean index doesn't rise from 656 nm to 486, where it is 2.62 and 2.60, so it has no Abbe number.", "The mean indices, the absorption, its onsets and the efficiency are from n and k averaged over the three principal polarisations, whose permittivities are the eigenvalues of the complex tensor. The electronic permittivity is the mean of those eigenvalues in the static limit, and so needn't be the mean index squared. At 589 nm the three polarisations have indices of 2.45, 2.46 and 3.72, and coefficients 4πk/λ of 2.5, 2.3 and 8.9 per μm. Where the polarisations differ much, a real film or powder can be far from their mean, depending on its grains' size and orientation.", "Sunlight (AM1.5G) offers 21.1 mA/cm² above the band gap of 1.75 eV, of which a film 500 nm thick on a mirror, with no reflection at its front, absorbs 18.3. With only the radiative loss of a perfect absorber with that gap, a film's efficiency would be 24.4%. That is as uncertain as the absorption near the edge.", "The shift exceeds the gap that it corrects, so the strength of the absorption near the edge is uncertain. Where that absorption is strong, the index is uncertain too, even at long wavelengths. In a magnet one shift for all transitions is crude, and those within an ion's own shell, which colour many such crystals, are missing. Its magnetic order, with its orbitals, has less symmetry than the given structure, and so adds to any difference between polarisations. Domains, or warmth, would average that part out.", "The remaining notes are on the crystal's structure and ground state.", "The magnetic order is undecided, since most of the net moment is that of Ru spins, alone or in chains or layers, on which the other spins' couplings largely cancel, and no order was obtained that differs only in that these alternate.", "In its magnetic order, a distortion shifts atoms by up to 0.03 Å, which is averaged out in the structure that is given.", "Without a U, the gap in r²SCAN of a compound with moments on an open d shell can be several times too narrow.", "The ground state leaves out spin–orbit coupling, which is strong on Ru, and can change or remove the moments, and with them the order and any gap."]}, "run_times": {"this_property": ["HSE06 single point with band energies (20 atoms, 24 k-points, bands at 4 k-points, spin-polarised): 2.2 min on 16 vCPUs (Intel Xeon).", "r²SCAN single point with independent-particle optics (20 atoms, 147 k-points, 188 bands, k·p interpolation between the k-points, spin-polarised): 3.4 min on 16 vCPUs (Intel Xeon).", "r²SCAN single point with independent-particle optics (20 atoms, 147 k-points, 1 k-point for the optics, 62 empty bands, spin-polarised): 1.9 min on 16 vCPUs (Intel Xeon).", "Together these used 2.0 vCPU-hours."]}}